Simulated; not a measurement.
{"formula": "Zr6Bi2Te", "space_group": "Amm2", "property": "orbital make-up of the electronic states", "method": {"name": "r²SCAN, with Löwdin's projections of the states", "program": "our DFT code", "known_error": "In our tests on 61 crystals, our DFT code and VASP agreed within 0.05 eV on a centre and 1 point on a share nine times in ten, but another choice of orbitals often changes a share by 10 to 60% of itself, and typically moves a centre by 0.1 eV, or by 0.3 for an early metal's d and 0.7 for a metal's p."}, "notes": ["Our DFT code projects the states on free atoms' orbitals, made orthogonal by Löwdin's method, and our own script averages over energy, so counts and shares are approximate.", "A shell's centre is the mean energy of the middle 80% of its filled states, over all its element's atoms, and its marks are the means around their 10% and 90% points. Its count includes its share of the bonds, so a formally empty shell has one too.", "Energies are from the Fermi level, and states are counted down to −17 eV. A shell may have gaps between its marks, so its centre is a mean and needn't be a level. Weight in a distant band can pull a mark far out, and the centre too.", "Densities of states are of both spins, and are converged to about 5%, except beside narrow peaks and in dips. Those at the Fermi level are averaged over about 0.1 eV, so beside a steep edge they take in its tail.", "The rest of the states lies in shells that aren't named, such as most elements' outer s, or in no orbital, as between the atoms. Most metals' empty p shells aren't projected on, so their neighbours' counts and shares take in part of that weight.", "These states are calculated without spin–orbit coupling, which would split Bi 6p and Te 5p."], "values": {"filled_shells": {"Zr 4d": {"electrons_per_atom": 3.3, "centre_eV": -1.87, "lower_mark_eV": -5.5, "upper_mark_eV": -0.4}, "Bi 6s": {"electrons_per_atom": 1.6, "centre_eV": -11.97, "lower_mark_eV": -12.4, "upper_mark_eV": -10.8}, "Bi 6p": {"electrons_per_atom": 3.6, "centre_eV": -3.74, "lower_mark_eV": -5.1, "upper_mark_eV": -2.1}, "Te 5s": {"electrons_per_atom": 1.5, "centre_eV": -13.38, "lower_mark_eV": -13.6, "upper_mark_eV": -12.1}, "Te 5p": {"electrons_per_atom": 4.0, "centre_eV": -5.36, "lower_mark_eV": -6.2, "upper_mark_eV": -3.9}}, "states_at_the_fermi_level_per_eV_per_atom": 0.74, "mean_states_per_eV_per_atom_in_ranges_from_the_fermi_level": {"−1.5 to 0 eV": 0.88, "−0.3 to 0 eV": 0.67, "0 to 0.3 eV": 0.76, "0 to 1.5 eV": 0.77}, "shares_at_the_fermi_level_percent": {"Zr 4d": 87, "Bi 6p": 4, "Te 5p": 1, "the rest": 8}, "states_at_the_fermi_level_per_eV_per_atom_of_its_element": {"Zr 4d": 0.97, "Bi 6s": 0.01, "Bi 6p": 0.12, "Te 5s": 0.013, "Te 5p": 0.067}}, "structure": {"cell": {"a": 3.939, "b": 13.403, "c": 8.018}, "sites": [["Zr", "2a", 0, 0, 0], ["Zr", "2b", 0.5, 0, 0.3133], ["Zr", "4d", 0, 0.1164, 0.5858], ["Zr", "4e", 0.5, 0.1984, 0.9282], ["Bi", "4d", 0, 0.1759, 0.2238], ["Te", "2b", 0.5, 0, 0.7524]], "relaxed_in": "r²SCAN", "starting_structure": "a calculated one from the Alexandria database"}, "ground_state": {"method": "r²SCAN", "program": "our DFT code", "energy_above_hull_meV_per_atom": 53, "magnetic_order": "none"}, "notes_on_the_results": {"notes": ["Within 1.5 eV of the Fermi level the density of states, per eV and atom and averaged over about 0.1 eV, is highest (1.62) at −1.40 eV. It stays above half of that from −1.78 to −0.88 eV, which reaches beyond those 1.5 eV. Within 1.5 eV of the Fermi level it is lowest (0.42) at −0.65 eV."]}, "run_times": {"this_property": ["Our DFT code, r²SCAN single point with density of states (9 atoms, 225 k-points, 1,700-point k-mesh for the density of states): 52 s on 16 vCPUs (AMD EPYC)."]}}